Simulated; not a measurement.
{"formula": "Mg3Pt2", "space_group": "C2/m", "property": "Bader charges", "method": {"name": "r²SCAN, with Bader's analysis of the density", "program": "our DFT code", "known_error": "In our tests on over 100 crystals, our DFT code's and VASP's mean charges of an element differed by 0.01 e in the median, and by about 0.3 e at most, in perchlorates, where our DFT code's match a calculation with all the electrons."}, "notes": ["Sites are numbered by element in the order of the structure's list, and are given only where an element's atoms differ by 0.05 e or more.", "A Bader charge is not an oxidation state: in a salt it's usually smaller, and in an alloy it also counts how the atoms share the space.", "Our own script averages the atoms' charges, and gives any maximum of the density on a bond between two like atoms of a non-metal or metalloid to those atoms.", "Electrons between the atoms, as in an electride, count as an atom's unless the density has a maximum there.", "The values leave out spin–orbit coupling."], "caution": "The crystal's structure or ground state is in some doubt; see the notes after the results.", "structure": {"cell": {"a": 13.798, "b": 4.436, "c": 5.553, "beta": 107.58}, "sites": [["Mg", "2a", 0, 0, 0], ["Mg", "2c", 0, 0, 0.5], ["Mg", "4i", 0.2084, 0, 0.3138], ["Mg", "4i", 0.3915, 0, 0.1172], ["Pt", "4i", 0.198, 0, 0.8028], ["Pt", "4i", 0.4052, 0, 0.6314]], "relaxed_in": "r²SCAN", "starting_structure": "a calculated one from the Alexandria database"}, "values": {"mean_charges_e": {"Mg": 1.58, "Pt": -2.38}, "charges_of_unlike_sites_e": {"Mg1": 1.5, "Mg2": 1.59, "Mg3": 1.61, "Mg4": 1.6, "Pt1": -2.19, "Pt2": -2.56}, "mean_basin_volumes_Å3": {"Mg": 5.6, "Pt": 32.1}}, "ground_state": {"method": "r²SCAN", "program": "our DFT code", "energy_above_hull_meV_per_atom": 54, "magnetic_order": "none"}, "notes_on_the_results": {"notes": ["The remaining notes are on the crystal's structure and ground state.", "The crystal lies 54 meV per atom above another structure of this formula, one from our own calculations in space group C2/c."]}, "run_times": {"this_property": ["Our DFT code, r²SCAN single point with Bader charges (10 atoms, 576 k-points): 14 s on 16 vCPUs (AMD EPYC)."]}}